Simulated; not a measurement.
{"material": "amorphous Al₀.₆Sm₀.₄O₁.₅ on GaN", "family": "amorphous insulators on GaN and silicon carbide", "design": {"channel": "GaN", "host": "Al", "guest": "Sm", "share": 0.4, "nitrogen": 0}, "what": "one periodic stack of amorphous Al₀.₆Sm₀.₄O₁.₅ and GaN(0001), with two interfaces", "formula": "Al29Ga120Sm19H18N120O81", "method": "Quenched from the melt with the learned potential PET-MAD, and partly relaxed in r²SCAN (our DFT code) with the channel's inner planes held. The barriers use this stack's line-up, HSE06 edges for the channel, and dielectric-dependent PBE0 edges for the vibrating glass. The channel is two mirrored halves, whose backs are capped with hydrogen and face each other across a gap.", "check_against_measurements": {"summary": "Barriers for holes were compared with 18 photoemission values from three groups, mostly of simple oxides on GaN. A change of insulator within one group's values was 0.63 eV off, against 1.03 eV for predicting no change, but among the metal oxides alone it was hardly better than predicting no change. Barriers for electrons failed the same check (1.6 eV off, no better than no change), and oxynitrides, the interface's own dipole and the other properties are unchecked.", "properties": {"barrier for holes": {"bar": "missed, with an error in a change of 0.63 eV, where 0.5 was allowed and predicting no change gives 1.03", "least_change_taken_as_resolved": "0.65 eV"}}, "failed": {"barrier for electrons": "an error in a change of 1.63 eV, against a bar of 0.50 and 1.60 for predicting no change"}}, "known_limit": "Against 12 measured cases on GaN and SiC, ten of this method's conduction edges were within about 0.8 eV, as often high as low. MgO's was about 3 eV too low, and that of an oxide of Al and Ti 1.5 eV too high. So a change in the barrier for electrons between insulators was no better than predicting none. Where our DFT code holds a lanthanide's 4f shell in the core, it uses pslibrary's PAW files with an added f projector. That projector was set by agreement with VASP, so a repeat in VASP isn't wholly independent.", "caveats": ["The learned potential treated Sm as Y. DFT has Sm with its 4f shell in the core, so the edges leave out any 4f levels.", "By our own rule, a cell is partly crystallised if its cations' strongest Bragg peak is over half a perfect crystal's. Glassy ones have 0.15 to 0.4 of it, and some lie between.", "The hybrid's gaps of these glasses can miss those of real films by about 2 eV either way. Silica's is 9.9 eV against a measured 8.9 (Afanas'ev and Stesmans, 2000), and MgO's barriers on GaN are 2.3 eV for holes and 0.1 for electrons, against a measured 1.2 and 2.8 (Supardan and colleagues, 2019)."], "against_photoemission": "This very pair wasn't compared. In the check's Al₂O₃ on GaN, the insulator's conduction edge over the channel's valence edge is 0.13 eV above the median of 3 series of measurements (whose values span 0.8 eV), and the barrier for holes is within 0.1 eV of the median of 2 series of measurements (whose values span 0.8 eV). In the check's Al₀.₆₄Ti₀.₃₆O₁.₆₈ on GaN, the insulator's conduction edge over the channel's valence edge is 1.55 eV above one group's measured value, and the barrier for holes is 0.66 eV above one group's measured value. This design may miss by another amount.", "quench_ps": 13.8, "partly_crystallised": false, "strongest_bragg_peak_of_the_cations": 0.215, "barriers_ev": {"electrons": 1.704, "holes": 1.335}, "r2scan_gap_at_one_k_point_ev": 2.228, "largest_force_left_ev_angstrom": 0.141, "structure_from_learned_potential": {"lattice_angstrom": [[9.567, 5.524, 0.0], [-9.567, 5.524, 0.0], [0.0, 0.0, 45.825]], "sites_fractional": [["Ga", 0.0026, 0.4898, 0.61], ["Ga", 0.1649, 0.8331, 0.612], ["Ga", 0.0002, 0.9939, 0.6126], ["Ga", 0.1733, 0.3301, 0.6135], ["Ga", 0.3306, 0.6648, 0.612], ["Ga", 0.3387, 0.166, 0.614], ["Ga", 0.5024, 0.4982, 0.6136], ["Ga", 0.6713, 0.8306, 0.6096], ["Ga", 0.5019, 0.9984, 0.6113], ["Ga", 0.675, 0.3326, 0.6104], ["Ga", 0.8292, 0.6566, 0.6131], ["Ga", 0.8387, 0.1619, 0.6101], ["N", 0.1659, 0.666, 0.5984], ["N", 0.3333, 0.9979, 0.5987], ["N", 0.1692, 0.1611, 0.5994], ["N", 0.3371, 0.5006, 0.599], ["N", 0.5001, 0.8299, 0.5984], ["N", 0.5048, 0.3328, 0.599], ["N", 0.6667, 0.6598, 0.598], ["N", 0.8384, 0.9969, 0.5968], ["N", 0.6708, 0.1629, 0.597], ["N", 0.8397, 0.4988, 0.5968], ["N", 0.996, 0.8258, 0.599], ["N", 0.007, 0.3257, 0.5973], ["Ga", 0.1667, 0.667, 0.5555], ["Ga", 0.3333, 0.0003, 0.5558], ["Ga", 0.1669, 0.166, 0.5563], ["Ga", 0.334, 0.5, 0.5561], ["Ga", 0.4997, 0.8329, 0.5556], ["Ga", 0.5004, 0.3334, 0.556], ["Ga", 0.6665, 0.6648, 0.5555], ["Ga", 0.8345, 0.9999, 0.5548], ["Ga", 0.6672, 0.1663, 0.555], ["Ga", 0.8341, 0.5004, 0.555], ["Ga", 0.999, 0.8321, 0.5559], ["Ga", 0.0012, 0.3321, 0.5551], ["N", 0.0, 0.5, 0.5416], ["N", 0.1667, 0.8333, 0.5416], ["N", 0.0, 0.0, 0.5416], ["N", 0.1667, 0.3333, 0.5416], ["N", 0.3333, 0.6667, 0.5416], ["N", 0.3333, 0.1667, 0.5416], ["N", 0.5, 0.5, 0.5416], ["N", 0.6667, 0.8333, 0.5416], ["N", 0.5, 0.0, 0.5416], ["N", 0.6667, 0.3333, 0.5416], ["N", 0.8333, 0.6667, 0.5416], ["N", 0.8333, 0.1667, 0.5416], ["Ga", 0.0, 0.5, 0.4989], ["Ga", 0.1667, 0.8333, 0.4989], ["Ga", 0.0, 0.0, 0.4989], ["Ga", 0.1667, 0.3333, 0.4989], ["Ga", 0.3333, 0.6667, 0.4989], ["Ga", 0.3333, 0.1667, 0.4989], ["Ga", 0.5, 0.5, 0.4989], ["Ga", 0.6667, 0.8333, 0.4989], ["Ga", 0.5, 0.0, 0.4989], ["Ga", 0.6667, 0.3333, 0.4989], ["Ga", 0.8333, 0.6667, 0.4989], ["Ga", 0.8333, 0.1667, 0.4989], ["N", 0.1667, 0.6667, 0.485], ["N", 0.3333, 1.0, 0.485], ["N", 0.1667, 0.1667, 0.485], ["N", 0.3333, 0.5, 0.485], ["N", 0.5, 0.8333, 0.485], ["N", 0.5, 0.3333, 0.485], ["N", 0.6667, 0.6667, 0.485], ["N", 0.8333, 1.0, 0.485], ["N", 0.6667, 0.1667, 0.485], ["N", 0.8333, 0.5, 0.485], ["N", 0.0, 0.8333, 0.485], ["N", 1.0, 0.3333, 0.485], ["Ga", 0.1667, 0.6667, 0.4422], ["Ga", 0.3333, 1.0, 0.4422], ["Ga", 0.1667, 0.1667, 0.4422], ["Ga", 0.3333, 0.5, 0.4422], ["Ga", 0.5, 0.8333, 0.4422], ["Ga", 0.5, 0.3333, 0.4422], ["Ga", 0.6667, 0.6667, 0.4422], ["Ga", 0.8333, 1.0, 0.4422], ["Ga", 0.6667, 0.1667, 0.4422], ["Ga", 0.8333, 0.5, 0.4422], ["Ga", 0.0, 0.8333, 0.4422], ["Ga", 1.0, 0.3333, 0.4422], ["N", 0.0, 0.5, 0.4283], ["N", 0.1667, 0.8333, 0.4283], ["N", 0.0, 0.0, 0.4283], ["N", 0.1667, 0.3333, 0.4283], ["N", 0.3333, 0.6667, 0.4283], ["N", 0.3333, 0.1667, 0.4283], ["N", 0.5, 0.5, 0.4283], ["N", 0.6667, 0.8333, 0.4283], ["N", 0.5, 0.0, 0.4283], ["N", 0.6667, 0.3333, 0.4283], ["N", 0.8333, 0.6667, 0.4283], ["N", 0.8333, 0.1667, 0.4283], ["Ga", 0.0, 0.5, 0.3856], ["Ga", 0.1667, 0.8333, 0.3856], ["Ga", 0.0, 0.0, 0.3856], ["Ga", 0.1667, 0.3333, 0.3856], ["Ga", 0.3333, 0.6667, 0.3856], ["Ga", 0.3333, 0.1667, 0.3856], ["Ga", 0.5, 0.5, 0.3856], ["Ga", 0.6667, 0.8333, 0.3856], ["Ga", 0.5, 0.0, 0.3856], ["Ga", 0.6667, 0.3333, 0.3856], ["Ga", 0.8333, 0.6667, 0.3856], ["Ga", 0.8333, 0.1667, 0.3856], ["N", 0.1667, 0.6667, 0.3716], ["N", 0.3333, 1.0, 0.3716], ["N", 0.1667, 0.1667, 0.3716], ["N", 0.3333, 0.5, 0.3716], ["N", 0.5, 0.8333, 0.3716], ["N", 0.5, 0.3333, 0.3716], ["N", 0.6667, 0.6667, 0.3716], ["N", 0.8333, 1.0, 0.3716], ["N", 0.6667, 0.1667, 0.3716], ["N", 0.8333, 0.5, 0.3716], ["N", 0.0, 0.8333, 0.3716], ["N", 1.0, 0.3333, 0.3716], ["H", 0.3333, 1.0, 0.3493], ["H", 0.1667, 0.1667, 0.3493], ["H", 0.3333, 0.5, 0.3493], ["H", 0.5, 0.8333, 0.3493], ["H", 0.6667, 0.6667, 0.3493], ["H", 0.6667, 0.1667, 0.3493], ["H", 0.8333, 0.5, 0.3493], ["H", 0.0, 0.8333, 0.3493], ["H", 1.0, 0.3333, 0.3493], ["Ga", 0.002, 0.5068, 0.9976], ["Ga", 0.171, 0.8402, 0.9986], ["Ga", 0.0076, 0.0105, 0.0002], ["Ga", 0.1719, 0.343, 0.0003], ["Ga", 0.334, 0.676, 0.0014], ["Ga", 0.3369, 0.175, 0.9985], ["Ga", 0.5033, 0.5096, 0.004], ["Ga", 0.6753, 0.8468, 0.0014], ["Ga", 0.5011, 0.0082, 0.0011], ["Ga", 0.6715, 0.3454, 0.9963], ["Ga", 0.8411, 0.6758, 0.0024], ["Ga", 0.8311, 0.1752, 0.001], ["N", 0.166, 0.6719, 0.0138], ["N", 0.3343, 0.0077, 0.014], ["N", 0.1723, 0.177, 0.0139], ["N", 0.3359, 0.5094, 0.0151], ["N", 0.5058, 0.8402, 0.0141], ["N", 0.5042, 0.3415, 0.0133], ["N", 0.6724, 0.6783, 0.0147], ["N", 0.8392, 0.0101, 0.0141], ["N", 0.6652, 0.1774, 0.0139], ["N", 0.8364, 0.5056, 0.0137], ["N", 0.0073, 0.8433, 0.0141], ["N", 0.0029, 0.3404, 0.0133], ["Ga", 0.1654, 0.6669, 0.0563], ["Ga", 0.3329, 0.0009, 0.0563], ["Ga", 0.1681, 0.1682, 0.0564], ["Ga", 0.3328, 0.5008, 0.0574], ["Ga", 0.5008, 0.8341, 0.0569], ["Ga", 0.501, 0.3329, 0.0562], ["Ga", 0.6679, 0.6686, 0.0575], ["Ga", 0.8347, 0.0016, 0.0569], ["Ga", 0.6662, 0.1687, 0.0564], ["Ga", 0.8334, 0.4992, 0.0562], ["Ga", 0.0021, 0.8351, 0.0567], ["Ga", 0.0007, 0.3348, 0.0561], ["N", 0.0, 0.5, 0.0706], ["N", 0.1667, 0.8333, 0.0706], ["N", 0.0, 0.0, 0.0706], ["N", 0.1667, 0.3333, 0.0706], ["N", 0.3333, 0.6667, 0.0706], ["N", 0.3333, 0.1667, 0.0706], ["N", 0.5, 0.5, 0.0706], ["N", 0.6667, 0.8333, 0.0706], ["N", 0.5, 0.0, 0.0706], ["N", 0.6667, 0.3333, 0.0706], ["N", 0.8333, 0.6667, 0.0706], ["N", 0.8333, 0.1667, 0.0706], ["Ga", 0.0, 0.5, 0.1134], ["Ga", 0.1667, 0.8333, 0.1134], ["Ga", 0.0, 0.0, 0.1134], ["Ga", 0.1667, 0.3333, 0.1134], ["Ga", 0.3333, 0.6667, 0.1134], ["Ga", 0.3333, 0.1667, 0.1134], ["Ga", 0.5, 0.5, 0.1134], ["Ga", 0.6667, 0.8333, 0.1134], ["Ga", 0.5, 0.0, 0.1134], ["Ga", 0.6667, 0.3333, 0.1134], ["Ga", 0.8333, 0.6667, 0.1134], ["Ga", 0.8333, 0.1667, 0.1134], ["N", 0.1667, 0.6667, 0.1273], ["N", 0.3333, 1.0, 0.1273], ["N", 0.1667, 0.1667, 0.1273], ["N", 0.3333, 0.5, 0.1273], ["N", 0.5, 0.8333, 0.1273], ["N", 0.5, 0.3333, 0.1273], ["N", 0.6667, 0.6667, 0.1273], ["N", 0.8333, 1.0, 0.1273], ["N", 0.6667, 0.1667, 0.1273], ["N", 0.8333, 0.5, 0.1273], ["N", 0.0, 0.8333, 0.1273], ["N", 1.0, 0.3333, 0.1273], ["Ga", 0.1667, 0.6667, 0.17], ["Ga", 0.3333, 1.0, 0.17], ["Ga", 0.1667, 0.1667, 0.17], ["Ga", 0.3333, 0.5, 0.17], ["Ga", 0.5, 0.8333, 0.17], ["Ga", 0.5, 0.3333, 0.17], ["Ga", 0.6667, 0.6667, 0.17], ["Ga", 0.8333, 1.0, 0.17], ["Ga", 0.6667, 0.1667, 0.17], ["Ga", 0.8333, 0.5, 0.17], ["Ga", 0.0, 0.8333, 0.17], ["Ga", 1.0, 0.3333, 0.17], ["N", 0.0, 0.5, 0.184], ["N", 0.1667, 0.8333, 0.184], ["N", 0.0, 0.0, 0.184], ["N", 0.1667, 0.3333, 0.184], ["N", 0.3333, 0.6667, 0.184], ["N", 0.3333, 0.1667, 0.184], ["N", 0.5, 0.5, 0.184], ["N", 0.6667, 0.8333, 0.184], ["N", 0.5, 0.0, 0.184], ["N", 0.6667, 0.3333, 0.184], ["N", 0.8333, 0.6667, 0.184], ["N", 0.8333, 0.1667, 0.184], ["Ga", 0.0, 0.5, 0.2267], ["Ga", 0.1667, 0.8333, 0.2267], ["Ga", 0.0, 0.0, 0.2267], ["Ga", 0.1667, 0.3333, 0.2267], ["Ga", 0.3333, 0.6667, 0.2267], ["Ga", 0.3333, 0.1667, 0.2267], ["Ga", 0.5, 0.5, 0.2267], ["Ga", 0.6667, 0.8333, 0.2267], ["Ga", 0.5, 0.0, 0.2267], ["Ga", 0.6667, 0.3333, 0.2267], ["Ga", 0.8333, 0.6667, 0.2267], ["Ga", 0.8333, 0.1667, 0.2267], ["N", 0.1667, 0.6667, 0.2407], ["N", 0.3333, 1.0, 0.2407], ["N", 0.1667, 0.1667, 0.2407], ["N", 0.3333, 0.5, 0.2407], ["N", 0.5, 0.8333, 0.2407], ["N", 0.5, 0.3333, 0.2407], ["N", 0.6667, 0.6667, 0.2407], ["N", 0.8333, 1.0, 0.2407], ["N", 0.6667, 0.1667, 0.2407], ["N", 0.8333, 0.5, 0.2407], ["N", 0.0, 0.8333, 0.2407], ["N", 1.0, 0.3333, 0.2407], ["H", 0.3333, 1.0, 0.2629], ["H", 0.1667, 0.1667, 0.2629], ["H", 0.3333, 0.5, 0.2629], ["H", 0.5, 0.8333, 0.2629], ["H", 0.6667, 0.6667, 0.2629], ["H", 0.6667, 0.1667, 0.2629], ["H", 0.8333, 0.5, 0.2629], ["H", 0.0, 0.8333, 0.2629], ["H", 1.0, 0.3333, 0.2629], ["O", 0.8645, 0.0843, 0.9158], ["O", 0.7672, 0.1594, 0.7986], ["Sm", 0.0066, 0.8236, 0.8591], ["O", 0.4313, 0.1326, 0.8504], ["O", 0.3111, 0.676, 0.6529], ["Al", 0.3263, 0.7393, 0.732], ["Sm", 0.581, 0.026, 0.7726], ["O", 0.3572, 0.1883, 0.6539], ["O", 0.3901, 0.5012, 0.9124], ["Al", 0.6508, 0.5122, 0.6797], ["O", 0.5194, 0.0262, 0.6508], ["O", 0.34, 0.1889, 0.9585], ["O", 0.939, 0.7777, 0.7038], ["Al", 0.8344, 0.1861, 0.8326], ["O", 0.48, 0.1382, 0.7372], ["O", 0.7871, 0.6192, 0.754], ["Al", 0.3434, 0.842, 0.942], ["O", 0.1919, 0.8444, 0.9587], ["O", 0.0115, 0.604, 0.8422], ["O", 0.2509, 0.1821, 0.8199], ["O", 0.221, 0.0698, 0.7672], ["O", 0.1457, 0.0481, 0.8683], ["Sm", 0.5972, 0.5704, 0.8727], ["Al", 0.6749, 0.6818, 0.9496], ["Sm", 0.9227, 0.2895, 0.7646], ["Al", 0.1585, 0.014, 0.8036], ["O", 0.9192, 0.4133, 0.8973], ["Al", 0.0546, 0.5697, 0.8781], ["O", 0.5065, 0.5506, 0.9631], ["O", 0.9801, 0.9044, 0.8103], ["O", 0.9587, 0.913, 0.9061], ["O", 0.8273, 0.6878, 0.9627], ["O", 0.8151, 0.8722, 0.7472], ["Al", 0.6774, 0.8536, 0.8445], ["O", 0.1613, 0.8481, 0.654], ["O", 0.0281, 0.6953, 0.8957], ["O", 0.9727, 0.4879, 0.7896], ["O", 0.635, 0.6358, 0.7048], ["O", 0.5285, 0.7298, 0.864], ["Al", 0.3936, 0.9822, 0.8267], ["O", 0.7971, 0.3214, 0.8444], ["O", 0.3275, 0.6772, 0.9603], ["O", 0.7401, 0.3614, 0.7526], ["O", 0.7617, 0.1043, 0.7443], ["O", 0.0242, 0.0247, 0.9602], ["Al", 0.4043, 0.7652, 0.8798], ["O", 0.2663, 0.3272, 0.7067], ["Al", 0.8875, 0.9584, 0.9355], ["Al", 0.7432, 0.3192, 0.881], ["Al", 0.4723, 0.7237, 0.7892], ["O", 0.0176, 0.259, 0.8361], ["O", 0.1138, 0.306, 0.8978], ["Al", 0.3484, 0.3257, 0.6721], ["O", 0.6915, 0.8306, 0.6487], ["O", 0.4632, 0.1047, 0.7961], ["Sm", 0.2097, 0.3505, 0.81], ["O", 0.4596, 0.8153, 0.9157], ["Al", 0.7912, 0.9913, 0.7259], ["O", 0.7433, 0.5165, 0.8086], ["Al", 0.829, 0.9856, 0.6691], ["Al", 0.4061, 0.1697, 0.7684], ["Al", 0.6859, 0.164, 0.6623], ["Al", 0.2162, 0.7422, 0.6727], ["Sm", 0.4485, 0.491, 0.7359], ["O", 0.6241, 0.1544, 0.8961], ["O", 0.3494, 0.3884, 0.8581], ["Al", 0.6383, 0.3004, 0.7197], ["O", 0.716, 0.8577, 0.9552], ["Sm", 0.5147, 0.7366, 0.6793], ["O", 0.9966, 0.4, 0.7233], ["Al", 0.7949, 0.7325, 0.7254], ["Sm", 0.183, 0.6894, 0.8006], ["Sm", 0.4029, 0.0661, 0.6901], ["Sm", 0.125, 0.1333, 0.7312], ["Al", 0.2658, 0.4431, 0.8844], ["O", 0.2052, 0.896, 0.8212], ["O", 0.6828, 0.9218, 0.696], ["O", 0.5454, 0.6201, 0.774], ["O", 0.7234, 0.3307, 0.649], ["Sm", 0.6487, 0.0226, 0.9299], ["O", 0.8195, 0.1286, 0.6511], ["O", 0.3433, 0.8395, 0.6997], ["O", 0.5018, 0.4939, 0.6558], ["O", 0.8103, 0.1735, 0.9617], ["Sm", 0.7756, 0.7552, 0.7925], ["O", 0.4141, 0.9101, 0.8619], ["Al", 0.056, 0.9014, 0.6786], ["O", 0.941, 0.0694, 0.7026], ["O", 0.8036, 0.5992, 0.6525], ["Sm", 0.4957, 0.3524, 0.9304], ["O", 0.3314, 0.9495, 0.9129], ["O", 0.1951, 0.386, 0.9602], ["O", 0.4128, 0.8521, 0.8047], ["O", 0.2323, 0.5916, 0.8779], ["O", 0.7703, 0.7553, 0.8489], ["O", 0.3361, 0.5999, 0.7129], ["O", 0.9976, 0.4545, 0.6491], ["O", 0.1912, 0.0252, 0.7002], ["Sm", 0.1336, 0.4355, 0.6878], ["Sm", 0.9879, 0.1103, 0.8758], ["Al", 0.8809, 0.4966, 0.6672], ["O", 0.6417, 0.1773, 0.6969], ["Al", 0.6783, 0.454, 0.7734], ["O", 0.476, 0.8076, 0.7536], ["O", 0.7759, 0.0313, 0.8539], ["O", 0.303, 0.5786, 0.8004], ["O", 0.678, 0.4289, 0.8891], ["O", 0.1777, 0.7046, 0.7522], ["Al", 0.3477, 0.5375, 0.9474], ["Al", 0.4398, 0.065, 0.8852], ["Al", 0.8703, 0.4736, 0.8206], ["O", 0.7771, 0.4706, 0.6994], ["O", 0.489, 0.9772, 0.962], ["O", 0.6408, 0.8378, 0.8071], ["O", 0.1131, 0.2693, 0.7677], ["O", 0.9835, 0.4957, 0.9575], ["O", 0.6796, 0.6241, 0.9154], ["O", 0.5174, 0.3547, 0.7001], ["Al", 0.3142, 0.1962, 0.8578], ["O", 0.2107, 0.3424, 0.6528], ["O", 0.4936, 0.3563, 0.7667], ["Sm", 0.9626, 0.5743, 0.7333], ["O", 0.0623, 0.616, 0.689], ["Sm", 0.9917, 0.3176, 0.9358], ["Sm", 0.8611, 0.5617, 0.9291], ["Sm", 0.19, 0.0158, 0.9282], ["O", 0.974, 0.9649, 0.6533], ["O", 0.6715, 0.3794, 0.9564], ["O", 0.374, 0.1966, 0.8977]]}, "structure_after_r2scan": {"lattice_angstrom": [[9.567, 5.524, 0.0], [-9.567, 5.524, 0.0], [0.0, 0.0, 45.825]], "sites_fractional": [["Ga", 0.9963, 0.4874, 0.6098], ["Ga", 0.1592, 0.8285, 0.6122], ["Ga", 0.995, 0.9906, 0.6125], ["Ga", 0.168, 0.3266, 0.6124], ["Ga", 0.3236, 0.6605, 0.6117], ["Ga", 0.3321, 0.1621, 0.6129], ["Ga", 0.4967, 0.4947, 0.6129], ["Ga", 0.666, 0.8277, 0.6101], ["Ga", 0.498, 0.9943, 0.6115], ["Ga", 0.6689, 0.3278, 0.6111], ["Ga", 0.8231, 0.6526, 0.6129], ["Ga", 0.834, 0.1605, 0.6107], ["N", 0.1598, 0.6627, 0.5979], ["N", 0.329, 0.9935, 0.599], ["N", 0.1633, 0.1569, 0.5986], ["N", 0.3324, 0.498, 0.5985], ["N", 0.495, 0.8259, 0.5984], ["N", 0.5003, 0.3294, 0.5988], ["N", 0.6623, 0.6581, 0.598], ["N", 0.8333, 0.9948, 0.5972], ["N", 0.6661, 0.1597, 0.5972], ["N", 0.8325, 0.4942, 0.5969], ["N", 0.9913, 0.8226, 0.599], ["N", 0.0016, 0.3235, 0.5972], ["Ga", 0.1659, 0.6667, 0.5554], ["Ga", 0.3328, 0.9996, 0.556], ["Ga", 0.166, 0.1653, 0.556], ["Ga", 0.3336, 0.5, 0.5558], ["Ga", 0.4992, 0.8325, 0.5557], ["Ga", 0.5002, 0.3331, 0.556], ["Ga", 0.6661, 0.6649, 0.5556], ["Ga", 0.834, 0.9999, 0.5551], ["Ga", 0.6668, 0.1661, 0.5552], ["Ga", 0.8332, 0.4998, 0.5551], ["Ga", 0.9984, 0.8317, 0.556], ["Ga", 0.0005, 0.3317, 0.5551], ["N", 0.0, 0.5, 0.5416], ["N", 0.1667, 0.8333, 0.5416], ["N", 0.0, 0.0, 0.5416], ["N", 0.1667, 0.3333, 0.5416], ["N", 0.3333, 0.6667, 0.5416], ["N", 0.3333, 0.1667, 0.5416], ["N", 0.5, 0.5, 0.5416], ["N", 0.6667, 0.8333, 0.5416], ["N", 0.5, 0.0, 0.5416], ["N", 0.6667, 0.3333, 0.5416], ["N", 0.8333, 0.6667, 0.5416], ["N", 0.8333, 0.1667, 0.5416], ["Ga", 0.0, 0.5, 0.4989], ["Ga", 0.1667, 0.8333, 0.4989], ["Ga", 0.0, 0.0, 0.4989], ["Ga", 0.1667, 0.3333, 0.4989], ["Ga", 0.3333, 0.6667, 0.4989], ["Ga", 0.3333, 0.1667, 0.4989], ["Ga", 0.5, 0.5, 0.4989], ["Ga", 0.6667, 0.8333, 0.4989], ["Ga", 0.5, 0.0, 0.4989], ["Ga", 0.6667, 0.3333, 0.4989], ["Ga", 0.8333, 0.6667, 0.4989], ["Ga", 0.8333, 0.1667, 0.4989], ["N", 0.1667, 0.6667, 0.485], ["N", 0.3333, 1.0, 0.485], ["N", 0.1667, 0.1667, 0.485], ["N", 0.3333, 0.5, 0.485], ["N", 0.5, 0.8333, 0.485], ["N", 0.5, 0.3333, 0.485], ["N", 0.6667, 0.6667, 0.485], ["N", 0.8333, 1.0, 0.485], ["N", 0.6667, 0.1667, 0.485], ["N", 0.8333, 0.5, 0.485], ["N", 0.0, 0.8333, 0.485], ["N", 1.0, 0.3333, 0.485], ["Ga", 0.1667, 0.6667, 0.4422], ["Ga", 0.3333, 1.0, 0.4422], ["Ga", 0.1667, 0.1667, 0.4422], ["Ga", 0.3333, 0.5, 0.4422], ["Ga", 0.5, 0.8333, 0.4422], ["Ga", 0.5, 0.3333, 0.4422], ["Ga", 0.6667, 0.6667, 0.4422], ["Ga", 0.8333, 1.0, 0.4422], ["Ga", 0.6667, 0.1667, 0.4422], ["Ga", 0.8333, 0.5, 0.4422], ["Ga", 0.0, 0.8333, 0.4422], ["Ga", 1.0, 0.3333, 0.4422], ["N", 0.0, 0.5, 0.4283], ["N", 0.1667, 0.8333, 0.4283], ["N", 0.0, 0.0, 0.4283], ["N", 0.1667, 0.3333, 0.4283], ["N", 0.3333, 0.6667, 0.4283], ["N", 0.3333, 0.1667, 0.4283], ["N", 0.5, 0.5, 0.4283], ["N", 0.6667, 0.8333, 0.4283], ["N", 0.5, 0.0, 0.4283], ["N", 0.6667, 0.3333, 0.4283], ["N", 0.8333, 0.6667, 0.4283], ["N", 0.8333, 0.1667, 0.4283], ["Ga", 0.0, 0.5, 0.3856], ["Ga", 0.1667, 0.8333, 0.3856], ["Ga", 0.0, 0.0, 0.3856], ["Ga", 0.1667, 0.3333, 0.3856], ["Ga", 0.3333, 0.6667, 0.3856], ["Ga", 0.3333, 0.1667, 0.3856], ["Ga", 0.5, 0.5, 0.3856], ["Ga", 0.6667, 0.8333, 0.3856], ["Ga", 0.5, 0.0, 0.3856], ["Ga", 0.6667, 0.3333, 0.3856], ["Ga", 0.8333, 0.6667, 0.3856], ["Ga", 0.8333, 0.1667, 0.3856], ["N", 0.1667, 0.6667, 0.3716], ["N", 0.3333, 1.0, 0.3716], ["N", 0.1667, 0.1667, 0.3716], ["N", 0.3333, 0.5, 0.3716], ["N", 0.5, 0.8333, 0.3716], ["N", 0.5, 0.3333, 0.3716], ["N", 0.6667, 0.6667, 0.3716], ["N", 0.8333, 1.0, 0.3716], ["N", 0.6667, 0.1667, 0.3716], ["N", 0.8333, 0.5, 0.3716], ["N", 0.0, 0.8333, 0.3716], ["N", 1.0, 0.3333, 0.3716], ["H", 0.3333, 1.0, 0.3493], ["H", 0.1667, 0.1667, 0.3493], ["H", 0.3333, 0.5, 0.3493], ["H", 0.5, 0.8333, 0.3493], ["H", 0.6667, 0.6667, 0.3493], ["H", 0.6667, 0.1667, 0.3493], ["H", 0.8333, 0.5, 0.3493], ["H", 0.0, 0.8333, 0.3493], ["H", 1.0, 0.3333, 0.3493], ["Ga", 0.0017, 0.5052, 0.9976], ["Ga", 0.1703, 0.8381, 0.9987], ["Ga", 0.0055, 0.0094, 0.9999], ["Ga", 0.1708, 0.3407, 0.0002], ["Ga", 0.3328, 0.6743, 0.0019], ["Ga", 0.3363, 0.1733, 0.9994], ["Ga", 0.4999, 0.5071, 0.0049], ["Ga", 0.674, 0.8458, 0.0012], ["Ga", 0.5007, 0.0055, 0.0007], ["Ga", 0.6723, 0.3446, 0.9972], ["Ga", 0.8386, 0.6736, 0.0041], ["Ga", 0.8298, 0.1716, 0.9999], ["N", 0.1651, 0.6706, 0.0142], ["N", 0.3343, 0.0056, 0.014], ["N", 0.1708, 0.1751, 0.0141], ["N", 0.3327, 0.507, 0.0156], ["N", 0.5047, 0.8383, 0.0145], ["N", 0.504, 0.3406, 0.0139], ["N", 0.6691, 0.6765, 0.0153], ["N", 0.8379, 0.0083, 0.0142], ["N", 0.6655, 0.1749, 0.0136], ["N", 0.8375, 0.5049, 0.0144], ["N", 0.0072, 0.8432, 0.0141], ["N", 0.001, 0.3374, 0.0129], ["Ga", 0.1651, 0.6667, 0.0564], ["Ga", 0.333, 0.0005, 0.0563], ["Ga", 0.1676, 0.168, 0.0564], ["Ga", 0.332, 0.5004, 0.0576], ["Ga", 0.5008, 0.8339, 0.0569], ["Ga", 0.5009, 0.3328, 0.0564], ["Ga", 0.6672, 0.6686, 0.0577], ["Ga", 0.8344, 0.0015, 0.0567], ["Ga", 0.6664, 0.1682, 0.0561], ["Ga", 0.8338, 0.4991, 0.0564], ["Ga", 0.0026, 0.8357, 0.0566], ["Ga", 0.0001, 0.3342, 0.0558], ["N", 0.0, 0.5, 0.0706], ["N", 0.1667, 0.8333, 0.0706], ["N", 0.0, 0.0, 0.0706], ["N", 0.1667, 0.3333, 0.0706], ["N", 0.3333, 0.6667, 0.0706], ["N", 0.3333, 0.1667, 0.0706], ["N", 0.5, 0.5, 0.0706], ["N", 0.6667, 0.8333, 0.0706], ["N", 0.5, 0.0, 0.0706], ["N", 0.6667, 0.3333, 0.0706], ["N", 0.8333, 0.6667, 0.0706], ["N", 0.8333, 0.1667, 0.0706], ["Ga", 0.0, 0.5, 0.1134], ["Ga", 0.1667, 0.8333, 0.1134], ["Ga", 0.0, 0.0, 0.1134], ["Ga", 0.1667, 0.3333, 0.1134], ["Ga", 0.3333, 0.6667, 0.1134], ["Ga", 0.3333, 0.1667, 0.1134], ["Ga", 0.5, 0.5, 0.1134], ["Ga", 0.6667, 0.8333, 0.1134], ["Ga", 0.5, 0.0, 0.1134], ["Ga", 0.6667, 0.3333, 0.1134], ["Ga", 0.8333, 0.6667, 0.1134], ["Ga", 0.8333, 0.1667, 0.1134], ["N", 0.1667, 0.6667, 0.1273], ["N", 0.3333, 1.0, 0.1273], ["N", 0.1667, 0.1667, 0.1273], ["N", 0.3333, 0.5, 0.1273], ["N", 0.5, 0.8333, 0.1273], ["N", 0.5, 0.3333, 0.1273], ["N", 0.6667, 0.6667, 0.1273], ["N", 0.8333, 1.0, 0.1273], ["N", 0.6667, 0.1667, 0.1273], ["N", 0.8333, 0.5, 0.1273], ["N", 0.0, 0.8333, 0.1273], ["N", 1.0, 0.3333, 0.1273], ["Ga", 0.1667, 0.6667, 0.17], ["Ga", 0.3333, 1.0, 0.17], ["Ga", 0.1667, 0.1667, 0.17], ["Ga", 0.3333, 0.5, 0.17], ["Ga", 0.5, 0.8333, 0.17], ["Ga", 0.5, 0.3333, 0.17], ["Ga", 0.6667, 0.6667, 0.17], ["Ga", 0.8333, 1.0, 0.17], ["Ga", 0.6667, 0.1667, 0.17], ["Ga", 0.8333, 0.5, 0.17], ["Ga", 0.0, 0.8333, 0.17], ["Ga", 1.0, 0.3333, 0.17], ["N", 0.0, 0.5, 0.184], ["N", 0.1667, 0.8333, 0.184], ["N", 0.0, 0.0, 0.184], ["N", 0.1667, 0.3333, 0.184], ["N", 0.3333, 0.6667, 0.184], ["N", 0.3333, 0.1667, 0.184], ["N", 0.5, 0.5, 0.184], ["N", 0.6667, 0.8333, 0.184], ["N", 0.5, 0.0, 0.184], ["N", 0.6667, 0.3333, 0.184], ["N", 0.8333, 0.6667, 0.184], ["N", 0.8333, 0.1667, 0.184], ["Ga", 0.0, 0.5, 0.2267], ["Ga", 0.1667, 0.8333, 0.2267], ["Ga", 0.0, 0.0, 0.2267], ["Ga", 0.1667, 0.3333, 0.2267], ["Ga", 0.3333, 0.6667, 0.2267], ["Ga", 0.3333, 0.1667, 0.2267], ["Ga", 0.5, 0.5, 0.2267], ["Ga", 0.6667, 0.8333, 0.2267], ["Ga", 0.5, 0.0, 0.2267], ["Ga", 0.6667, 0.3333, 0.2267], ["Ga", 0.8333, 0.6667, 0.2267], ["Ga", 0.8333, 0.1667, 0.2267], ["N", 0.1667, 0.6667, 0.2407], ["N", 0.3333, 1.0, 0.2407], ["N", 0.1667, 0.1667, 0.2407], ["N", 0.3333, 0.5, 0.2407], ["N", 0.5, 0.8333, 0.2407], ["N", 0.5, 0.3333, 0.2407], ["N", 0.6667, 0.6667, 0.2407], ["N", 0.8333, 1.0, 0.2407], ["N", 0.6667, 0.1667, 0.2407], ["N", 0.8333, 0.5, 0.2407], ["N", 0.0, 0.8333, 0.2407], ["N", 1.0, 0.3333, 0.2407], ["H", 0.3333, 1.0, 0.2629], ["H", 0.1667, 0.1667, 0.2629], ["H", 0.3333, 0.5, 0.2629], ["H", 0.5, 0.8333, 0.2629], ["H", 0.6667, 0.6667, 0.2629], ["H", 0.6667, 0.1667, 0.2629], ["H", 0.8333, 0.5, 0.2629], ["H", 0.0, 0.8333, 0.2629], ["H", 1.0, 0.3333, 0.2629], ["O", 0.8672, 0.0582, 0.9112], ["O", 0.735, 0.1785, 0.7976], ["Sm", 0.9947, 0.814, 0.8638], ["O", 0.4189, 0.1331, 0.8502], ["O", 0.2933, 0.668, 0.6518], ["Al", 0.302, 0.7242, 0.7325], ["Sm", 0.5751, 0.0366, 0.7674], ["O", 0.3398, 0.1766, 0.6527], ["O", 0.3783, 0.4999, 0.912], ["Al", 0.632, 0.5055, 0.679], ["O", 0.5146, 0.0135, 0.6514], ["O", 0.3405, 0.1876, 0.9599], ["O", 0.913, 0.7609, 0.7024], ["Al", 0.7974, 0.1819, 0.8311], ["O", 0.4466, 0.1325, 0.736], ["O", 0.7461, 0.5983, 0.7539], ["Al", 0.3406, 0.837, 0.942], ["O", 0.1881, 0.8369, 0.9587], ["O", 0.9894, 0.594, 0.8423], ["O", 0.2079, 0.1725, 0.8271], ["O", 0.1997, 0.0629, 0.7715], ["O", 0.1368, 0.0417, 0.8761], ["Sm", 0.5913, 0.57, 0.8733], ["Al", 0.6671, 0.6772, 0.9517], ["Sm", 0.953, 0.2901, 0.7741], ["Al", 0.1413, 0.0137, 0.8077], ["O", 0.921, 0.4103, 0.8962], ["Al", 0.0517, 0.5595, 0.8762], ["O", 0.4985, 0.5463, 0.9644], ["O", 0.964, 0.9088, 0.8134], ["O", 0.9395, 0.8461, 0.9131], ["O", 0.8182, 0.6849, 0.9651], ["O", 0.7993, 0.8555, 0.7458], ["Al", 0.6599, 0.8544, 0.844], ["O", 0.1429, 0.8322, 0.6544], ["O", 0.0573, 0.6965, 0.8953], ["O", 0.9441, 0.4895, 0.7883], ["O", 0.6123, 0.6269, 0.7038], ["O", 0.5113, 0.7264, 0.862], ["Al", 0.3867, 0.9854, 0.8266], ["O", 0.7773, 0.3215, 0.8451], ["O", 0.3239, 0.6737, 0.9612], ["O", 0.6974, 0.3414, 0.7526], ["O", 0.7978, 0.0977, 0.7516], ["O", 0.0173, 0.0281, 0.96], ["Al", 0.3902, 0.7623, 0.8786], ["O", 0.2493, 0.3114, 0.7042], ["Al", 0.8832, 0.94, 0.9347], ["Al", 0.7449, 0.3264, 0.8823], ["Al", 0.4529, 0.7282, 0.791], ["O", 0.9797, 0.2509, 0.8264], ["O", 0.1071, 0.3051, 0.8916], ["Al", 0.3368, 0.3182, 0.6705], ["O", 0.6806, 0.8305, 0.6494], ["O", 0.4505, 0.1048, 0.7959], ["Sm", 0.3042, 0.3953, 0.8056], ["O", 0.4428, 0.7977, 0.9149], ["Al", 0.7894, 0.9866, 0.726], ["O", 0.7171, 0.5085, 0.8097], ["Al", 0.819, 0.9817, 0.669], ["Al", 0.3831, 0.1588, 0.7691], ["Al", 0.6759, 0.1544, 0.6644], ["Al", 0.1926, 0.7214, 0.673], ["Sm", 0.4086, 0.4767, 0.737], ["O", 0.6227, 0.1621, 0.8959], ["O", 0.3567, 0.3918, 0.8581], ["Al", 0.6139, 0.2946, 0.7184], ["O", 0.7114, 0.8532, 0.9562], ["Sm", 0.4966, 0.7402, 0.6805], ["O", 0.9792, 0.3788, 0.7281], ["Al", 0.7704, 0.7133, 0.7244], ["Sm", 0.1614, 0.6923, 0.802], ["Sm", 0.3817, 0.0518, 0.6886], ["Sm", 0.1128, 0.1231, 0.7317], ["Al", 0.2647, 0.4461, 0.8824], ["O", 0.1951, 0.9006, 0.824], ["O", 0.6742, 0.9322, 0.6971], ["O", 0.4969, 0.5906, 0.7817], ["O", 0.706, 0.3182, 0.6503], ["Sm", 0.6456, 0.0115, 0.9269], ["O", 0.8154, 0.1297, 0.6519], ["O", 0.3244, 0.8225, 0.6994], ["O", 0.4885, 0.4839, 0.6544], ["O", 0.8087, 0.1594, 0.9603], ["Sm", 0.762, 0.7498, 0.7934], ["O", 0.4116, 0.9143, 0.8615], ["Al", 0.0339, 0.8844, 0.6782], ["O", 0.9321, 0.064, 0.7011], ["O", 0.7869, 0.5898, 0.652], ["Sm", 0.5042, 0.3575, 0.9317], ["O", 0.345, 0.9588, 0.9142], ["O", 0.1961, 0.3815, 0.9601], ["O", 0.4041, 0.8594, 0.8031], ["O", 0.2274, 0.5876, 0.8747], ["O", 0.7599, 0.766, 0.8504], ["O", 0.3022, 0.5825, 0.7128], ["O", 0.9796, 0.4493, 0.6486], ["O", 0.1671, 0.0042, 0.7006], ["Sm", 0.1021, 0.407, 0.6884], ["Sm", 0.9867, 0.1199, 0.8645], ["Al", 0.8636, 0.4899, 0.6675], ["O", 0.6303, 0.1661, 0.6995], ["Al", 0.6474, 0.4372, 0.7748], ["O", 0.4575, 0.789, 0.7525], ["O", 0.748, 0.0324, 0.8528], ["O", 0.2835, 0.587, 0.805], ["O", 0.6949, 0.4463, 0.8904], ["O", 0.1592, 0.7, 0.7525], ["Al", 0.3443, 0.5367, 0.9472], ["Al", 0.4399, 0.0704, 0.885], ["Al", 0.8465, 0.467, 0.8206], ["O", 0.7551, 0.4604, 0.6992], ["O", 0.4896, 0.9679, 0.9621], ["O", 0.628, 0.8389, 0.8062], ["O", 0.1853, 0.3219, 0.7633], ["O", 0.9876, 0.4938, 0.9576], ["O", 0.6613, 0.6153, 0.9179], ["O", 0.4972, 0.3442, 0.6982], ["Al", 0.3027, 0.1917, 0.8614], ["O", 0.1986, 0.3323, 0.6514], ["O", 0.4595, 0.3437, 0.772], ["Sm", 0.9349, 0.5495, 0.7366], ["O", 0.0397, 0.5977, 0.6902], ["Sm", 0.9924, 0.3087, 0.9344], ["Sm", 0.88, 0.5871, 0.9292], ["Sm", 0.1882, 0.0161, 0.9281], ["O", 0.9612, 0.9557, 0.6527], ["O", 0.6789, 0.3788, 0.958], ["O", 0.3768, 0.2003, 0.898]]}, "definitions": "The barrier for holes is the channel's valence edge less the insulator's, and that for electrons is the insulator's conduction edge less the channel's. By our own rule, the glass's valence edge passes over one filled level for every 20 anions, which in oxides usually puts it 0.2 to 0.7 eV under the highest, and with nitrogen can put it further. Its conduction edge passes over up to as many empty levels that are spread over fewer than ten atoms.", "run_times": ["r²SCAN and HSE06 on the channel's crystal in our DFT code (4 atoms): 11 s on 16 vCPUs (Intel Xeon).", "melt, quench and vibrations of the glass with PET-MAD, 6 runs (110 atoms): 822 to 924 s each on 4 vCPUs (Intel Xeon).", "r²SCAN relaxation of the glass in our DFT code, 6 runs (110 atoms): 108 to 467 s each on 16 vCPUs (AMD EPYC, Intel Xeon).", "levels of the glass in our DFT code, once with HSE06 and twice with dielectric-dependent PBE0, 6 runs (110 atoms): 284 to 416 s each on 16 vCPUs (Intel Xeon).", "melt and quench of the insulator on the channel with PET-MAD, 10 runs (297 atoms): 1,193 to 1,898 s each on 16 vCPUs (AMD EPYC).", "r²SCAN relaxation of the stack in our DFT code, 10 runs (387 atoms): 485 to 856 s each on 16 vCPUs (AMD EPYC, Intel Xeon)."]}